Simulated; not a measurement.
{"formula": "LaCo3Ge2", "space_group": "P6_3/mmc", "property": "electric field gradients and quadrupole couplings", "method": {"name": "r²SCAN", "program": "dft", "known_error": "In our tests on 74 crystals, none a known magnet or with a U, 83 quadrupole couplings lay typically 10% from the measured ones, but small ones can be far off, and in four salts with nearly degenerate d orbitals Fe's Mössbauer splittings were mostly 1.6 to 3 times too large."}, "notes": ["The gradients are for atoms at rest. Vzz is the tensor's principal value of largest size. A coupling is the size of eQVzz/h, for the isotope's tabulated quadrupole moment Q (Stone, IAEA, INDC(NDS)-0833, 2021). A site's number counts its element's sites in the structure's order.", "The gradients are those of the magnetic state, whose order, uneven filling of the orbitals or slight distortion can give a site a gradient or an asymmetry that the structure's symmetry forbids. Where it makes a site's atoms differ, the largest is given. An NQR line leaves out the hyperfine field of that order, which would split it.", "The remaining notes are on the crystal's structure and ground state.", "r²SCAN puts the magnetic metals Cr, Fe and Co too low in energy beside many of their compounds, so one that has been made can seem unstable, most of all where that element is among its competing phases.", "r²SCAN can give a metal moments that are too large, or that the real one lacks, and can choose the wrong order."], "caution": "Some of these results are doubtful; see the notes after them.", "structure": {"cell": {"a": 4.039, "c": 14.107}, "sites": [["La", "2b", 0, 0, 0.25], ["Co", "2a", 0, 0, 0], ["Co", "4f", "1/3", "2/3", 0.0603], ["Ge", "4f", "1/3", "2/3", 0.6074]], "relaxed_in": "r²SCAN", "starting_structure": "a calculated one from the Alexandria database"}, "values": {"sites": {"La": {"Vzz_1e21_V_per_m2": -3.97, "asymmetry": 0.0, "isotope": "139La", "quadrupole_coupling_size_MHz": 19.8, "highest_NQR_line_MHz": 4.24}, "Co1": {"Vzz_1e21_V_per_m2": -0.88, "asymmetry": 0.0, "Vzz_axis": "along c", "isotope": "59Co", "quadrupole_coupling_size_MHz": 8.97, "highest_NQR_line_MHz": 1.92}, "Co2": {"Vzz_1e21_V_per_m2": -0.47, "asymmetry": 0.0, "Vzz_axis": "along c (towards a neighbouring Ge)", "isotope": "59Co", "quadrupole_coupling_size_MHz": 4.82, "highest_NQR_line_MHz": 1.03}, "Ge": {"Vzz_1e21_V_per_m2": -2.32, "asymmetry": 0.0, "isotope": "73Ge", "quadrupole_coupling_size_MHz": 11.0, "highest_NQR_line_MHz": 1.83}}}, "ground_state": {"method": "r²SCAN", "program": "dft", "energy_above_hull_meV_per_atom": 65, "magnetic_order": "antiferromagnetic", "kind_of_order_is_decided_in_this_method": false}, "notes_on_the_results": {"notes": ["By Löwdin's projections, Co1's d orbitals hold 7.61 electrons, and dxy + dx²−y² − (dxz + dyz)/2 − dz² is −0.18, with z along the axis of Vzz; Co2's d orbitals hold 7.89 electrons, and dxy + dx²−y² − (dxz + dyz)/2 − dz² is −0.06, with z along the axis of Vzz. These counts move charge from anions to cations, so they compare only between sites with like neighbours, and to about 0.03 electron. A positive imbalance makes Vzz more positive, but uneven p orbitals, which aren't counted, often outweigh it.", "At La and Ge, a coarser mesh of k-points may change the gradient by up to a quarter, or by 0.04 × 10²¹ V/m² where it is small.", "The remaining notes are on the crystal's structure and ground state.", "The magnetic order is undecided, since the lowest states are too close to rank with confidence."]}, "run_times": {"this_property": ["r²SCAN single point with electric field gradients, 2 runs (12 atoms, spin-polarised): 55 s (576 k-points) and 99 s (1,280 k-points) on 16 vCPUs (Intel Xeon).", "r²SCAN single point (12 atoms, 576 k-points, spin-polarised): 49 s on 16 vCPUs (Intel Xeon).", "Together these used 54 vCPU-minutes."]}}